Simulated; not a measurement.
{"formula": "Ag2Au3In2", "space_group": "C2/m", "property": "relaxed structure and formation energy", "method": {"name": "r²SCAN", "program": "dft", "known_error": "On alloys and other crystals with few anions or none in our tests, it missed measured formation enthalpies by 0.05 eV per atom and volumes by 1.5% on average. Its competing phases and elements may have used any of our builds. Put on one zero, their energies agreed within 0.13 meV per atom in nine of ten, but about one magnetic run in fifty ended in another state."}, "notes": ["A learned potential took the relaxation's first steps, and DFT finished it. No distortion of lower symmetry was looked for, except any that an order of spins or orbitals brings, so the crystal may be unstable against one.", "The values with spin–orbit coupling rest on a further run, with no atom moved. All the others leave it out.", "The hull is built from a list of measured and predicted phases of these elements, in the same method. Most of those were relaxed by a learned potential and then loosely by DFT, which in a few left the potential's cell as it was.", "In our tests the cohesive energies of 22 transition metals missed by 0.4 eV per atom on average, and a compound carries its elements' errors in proportion.", "The states at the Fermi level are averaged over about 0.1 eV.", "A label such as Au1 counts that element's sites, in the structure's order.", "The formation energy is relative to fcc Ag, fcc Au and tetragonal In.", "Our list of phases has no other structure of this formula, so none was compared."], "structure": {"cell": {"a": 9.278, "b": 4.204, "c": 6.778, "beta": 98.74}, "sites": [["Ag", "4i", 0.1418, 0, 0.4296], ["Au", "2a", 0, 0, 0], ["Au", "4i", 0.2837, 0, 0.8436], ["In", "4i", 0.4247, 0, 0.2685]], "relaxed_in": "r²SCAN", "before_relaxation": {"source": "a calculated one from the Alexandria database", "space_group": "P-1", "cell": {"a": 4.245, "b": 5.219, "c": 6.729, "alpha": 81.55, "beta": 89.4, "gamma": 66.23}, "sites": [["Ag", "2i", 0.1423, 0.7182, 0.4283], ["Au", "1a", 0, 0, 0], ["Au", "2i", 0.2842, 0.429, 0.8451], ["In", "2i", 0.4221, 0.1554, 0.27]]}}, "values": {"formation_energy_eV_per_atom": -0.117, "energy_above_hull_meV_per_atom": 71, "cohesive_energy_eV_per_atom": 3.09, "band_gap_eV": 0.0, "states_at_fermi_level_per_eV_per_atom": 0.29, "unenhanced_sommerfeld_coefficient_mJ_per_K2_per_mol_of_atoms": 0.68, "density_g_per_cm3": 13.17, "volume_Å3_per_atom": 18.67, "magnetic_order": "none", "formation_energy_with_spin_orbit_eV_per_atom": -0.117, "band_gap_with_spin_orbit_eV": 0.0, "states_at_fermi_level_with_spin_orbit_per_eV_per_atom": 0.29, "dimensions_of_bonding": 3, "is_polar": false, "nearest_neighbours_Å": {"Au–In": 2.88, "Ag–Au": 2.91}, "neighbours": {"Ag": "4 Au (1 at 2.91, 2 at 2.95 and 1 at 3.01 Å), 3 Ag (1 at 2.93 and 2 at 2.96 Å) and 5 In (1 at 2.99, 2 at 3.00 and 2 at 3.06 Å) [cuboctahedron]", "Au1": "4 In at 2.93 Å, 6 Au (2 at 2.98 and 4 at 2.99 Å) and 2 Ag at 3.01 Å [cuboctahedron]", "Au2": "4 In (2 at 2.88, 1 at 2.92 and 1 at 2.98 Å), 3 Ag (1 at 2.91 and 2 at 2.95 Å) and 5 Au (1 at 2.98, 2 at 2.99 and 2 at 3.12 Å) [cuboctahedron]", "In": "6 Au at 2.88 to 2.98 Å, 5 Ag (1 at 2.99, 2 at 3.00 and 2 at 3.06 Å) and 1 In at 3.24 Å [cuboctahedron]"}, "lowest_mixture_of_other_formulas": [{"formula": "AuIn", "space_group": "Cmcm", "share_of_atoms": 0.571, "formation_energy_eV_per_atom": -0.28, "structure_is_from": "our own calculations"}, {"formula": "Ag3Au", "space_group": "Pm-3m", "share_of_atoms": 0.229, "formation_energy_eV_per_atom": -0.059, "structure_is_from": "the Materials Project"}, {"formula": "Ag4Au3", "space_group": "Immm", "share_of_atoms": 0.2, "formation_energy_eV_per_atom": -0.074, "structure_is_from": "Alexandria"}], "energy_above_that_mixture_meV_per_atom": 71}, "notes_on_the_results": {"notes": ["The crystal's relaxation began in space group P-1 with 7 atoms in the primitive cell, and ended within 0.03 Å of the higher symmetry of space group C2/m.", "No lower state came from starting with parallel spins."]}, "run_times": {"relaxation_and_ground_state": ["The learned potential PET-MAD, first guess at the structure, which DFT may not use (7 atoms): 11 s on 4 vCPUs (AMD EPYC).", "r²SCAN single point, 2 runs (7 atoms): 21 s (288 k-points, light settings) and 22 s (80 k-points, spin-polarised) on 4 vCPUs (AMD EPYC).", "r²SCAN single point, 2 runs (7 atoms, 288 k-points, spin-polarised, light settings): 11 s each on 16 vCPUs (AMD EPYC).", "r²SCAN relaxation, 2 runs (7 atoms): 31 s (315 k-points, 11 steps) and 43 s (780 k-points, 8 steps) on 16 vCPUs (AMD EPYC).", "r²SCAN single point with band energies (7 atoms, 384 k-points, bands at 894 k-points): 19 s on 16 vCPUs (AMD EPYC).", "r²SCAN single point with density of states (7 atoms, 160 k-points, 1,280-point k-mesh for the density of states): 14 s on 16 vCPUs (AMD EPYC).", "r²SCAN+SOC single point with density of states (7 atoms, 160 k-points, 1,280-point k-mesh for the density of states): 62 s on 16 vCPUs (AMD EPYC).", "Together these used 55 vCPU-minutes."]}}